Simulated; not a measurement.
{"formula": "RbCu2VS4", "space_group": "Ama2", "property": "point defect", "of": {"defect": "Rb vacancy"}, "method": {"name": "HSE06 supercell at one k-point, with the atoms held where r²SCAN left them after a search in PBEsol, and corrected for its size", "program": "VASP 6.6.1, with our DFT code for the band gap and the permittivities, and pydefect 0.10.1 for the correction"}, "notes": ["Charges from +1 to −1 were calculated, in a supercell of 64 atoms whose images lie 12.1 Å apart. There, at one mean-value k-point, away from Γ, VASP relaxed five defect structures with PBEsol, and then, with r²SCAN, the best at each charge that the defect held. A relaxation stops, often at its first step in the second functional, once it is predicted to gain under 4 meV more in the first or 8 meV in the second, and that gain is counted. One that runs out of steps may have up to 50 meV left. The size correction (after Kumagai and Oba) uses a static permittivity of 7.5 to 8.7 by axis.", "The remaining notes are on the crystal's structure and ground state.", "r²SCAN puts Cu's and Ag's filled d levels too high, so such a compound's gap is typically 0.6 to 1.1 eV too narrow, and can close."], "caution": "Some of these results are doubtful; see the notes after them.", "values": {"host_band_gap_eV": 2.15, "stable_charges": [0, -1], "further_charges_may_be_stable": true, "transition_levels": [{"charges": "0/-1", "above_valence_band_eV": null, "below_conduction_band_eV": null}]}, "structure": {"cell": {"a": 7.404, "b": 18.397, "c": 5.391}, "sites": [["Rb", "4b", 0.25, 0.1826, 0], ["Cu", "4a", 0, 0, 0.2629], ["Cu", "4b", 0.25, 0.396, 0.2464], ["V", "4b", 0.25, 0.3934, 0.7468], ["S", "4b", 0.25, 0.2991, 0.5096], ["S", "4b", 0.25, 0.4927, 0.5137], ["S", "8c", 0.0095, 0.3942, 0.9814]], "relaxed_in": "r²SCAN", "starting_structure": "a measured one from the Crystallography Open Database"}, "ground_state": {"method": "r²SCAN", "program": "our DFT code", "energy_above_hull_meV_per_atom": 0, "magnetic_order": "none"}, "notes_on_the_results": {"notes": ["VASP then ran HSE06 on two of the defect's structures and on the perfect cell, with the atoms held. Those are the states that were stable in r²SCAN or might become so, and the hybrid hasn't tested any other charge. The valence-band top is the perfect cell's highest level, moved by r²SCAN's step from its k-point to the true top, and the gap of 2.1 eV is HSE06's by our DFT code.", "As the Fermi level rises through the gap, the defect's charge goes from 0 to −1. (0/−1) isn't settled: at a charge of 0, no state was found that holds its hole, but with a calculated band mass of 1.4 free-electron masses that would be bound too tightly for a hydrogen-like model. It isn't known whether the defect can turn positive.", "Counting from the valence-band top, the study from r²SCAN's energies, in the same gap, has (0/−1) not settled.", "At a charge of −1, its 9 nearest S (at first 3.40 to 3.72 Å away) move about 0.05 Å outwards, its 3 nearest Cu (at first 4.09 to 4.14 Å away) move by under 0.05 Å on average, and its nearest V (at first 4.11 Å away) moves by under 0.05 Å on average.", "In HSE06 some of the charge is in a band at a charge of 0, so that state is left out.", "These further numbers aren't settled. A state at a charge of 0 isn't counted, since some of the charge is in a band. If it is counted, then by HSE06's own states, at 0 and −1, (0/−1) lies 0.17 eV above the valence-band top. The energy of so spread a hole depends on the cell. At its one k-point, the perfect crystal's highest filled level lies 0.14 eV below the valence-band top, and the hole gains up to 0.09 eV by exchange with itself."], "on_the_method": {"known_error": "This sort of defect wasn't checked systematically, but donors' levels deeper than 0.1 eV were 0.3 eV from measured ones on average, and anion vacancies' 0.5 eV."}}, "run_times": {"this_property": ["Our DFT code, r²SCAN single point (16 atoms, 36 k-points): 36 s on 4 vCPUs (Intel Xeon Platinum 8259CL).", "Our DFT code, HSE06 single point with band energies (16 atoms, 48 k-points, bands at 1 k-point): 4.1 min on 16 vCPUs (AMD EPYC).", "Our DFT code, r²SCAN single point with band energies (16 atoms, 48 k-points, bands at 4 k-points): 18 s on 4 vCPUs (AMD EPYC).", "Our DFT code, r²SCAN DFPT Γ-point phonons, permittivity and Born charges with their ground state (16 atoms, 72 k-points, further k-points of its own for the field's response): 4.0 min on 4 vCPUs (AMD EPYC 9R45).", "pydefect, finite-size charge corrections, 6 runs: 2 s each on 4 vCPUs (AMD EPYC), summing to 12 s.", "Its runs, timed or not, include those on the perfect crystal, and the semilocal search for the defect's structures."]}}